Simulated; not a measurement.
{"formula": "FeNi3Pt2", "space_group": "Fmmm", "property": "electric field gradients and quadrupole couplings", "method": {"name": "r²SCAN", "program": "our DFT code", "known_error": "These runs use our DFT code's usual PAW data, as the ground state did."}, "notes": ["The gradients are for atoms at rest. Vzz is the tensor's principal value of largest size. A coupling is the size of eQVzz/h, for the isotope's tabulated quadrupole moment Q (Stone, IAEA, INDC(NDS)-0833, 2021). A site's number counts its element's sites in the structure's order.", "Spin–orbit coupling is left out, which can move the gradients at and beside Pt. In our tests it moved some heavy elements' by next to nothing, and Bi's in Bi₂Se₃ by over half.", "The gradients are those of the magnetic state, whose order, uneven filling of the orbitals or slight distortion can give a site a gradient or an asymmetry that the structure's symmetry forbids. Where it makes a site's atoms differ, the largest is given. An NQR line leaves out the hyperfine field of that order, which would split it.", "The remaining notes are on the crystal's structure and ground state.", "r²SCAN puts the magnetic metals Cr, Fe and Co too low in energy beside many of their compounds, so one that has been made can seem unstable, most of all where that element is among its competing phases.", "r²SCAN can give a metal moments that are too large, or that the real one lacks, and can choose the wrong order."], "caution": "Some of these results are doubtful; see the notes after them.", "structure": {"cell": {"a": 5.237, "b": 8.191, "c": 14.106}, "sites": [["Fe", "8i", 0, 0, 0.166], ["Ni", "8i", 0, 0, 0.3329], ["Ni", "16m", 0, 0.2478, 0.4168], ["Pt", "8f", 0.25, 0.25, 0.25], ["Pt", "8g", 0.2497, 0, 0]], "relaxed_in": "r²SCAN", "starting_structure": "a calculated one from the Alexandria database"}, "values": {"sites": {"Fe": {"Vzz_1e21_V_per_m2": 4.07, "asymmetry": 0.23}, "Ni1": {"Vzz_1e21_V_per_m2": 1.96, "asymmetry": 0.64, "isotope": "61Ni", "quadrupole_coupling_size_MHz": 7.66, "highest_NQR_line_MHz": 4.08}, "Ni2": {"Vzz_1e21_V_per_m2": -1.19, "asymmetry": 0.71, "isotope": "61Ni", "quadrupole_coupling_size_MHz": 4.64, "highest_NQR_line_MHz": 2.51}, "Pt1": {"Vzz_1e21_V_per_m2": -13.6, "asymmetry": 0.31, "Vzz_axis": "along a (towards a neighbouring Pt)"}, "Pt2": {"Vzz_1e21_V_per_m2": -14.6, "asymmetry": 0.25, "Vzz_axis": "along a (towards a neighbouring Pt)"}}}, "ground_state": {"method": "r²SCAN", "program": "our DFT code", "energy_above_hull_meV_per_atom": 124, "magnetic_order": "ferromagnetic"}, "notes_on_the_results": {"notes": ["At Pt1, a coarser mesh of k-points changes the gradient by 8%.", "By Löwdin's projections in our DFT code, Pt1's d orbitals hold 9.07 electrons, and dxy + dx²−y² − (dxz + dyz)/2 − dz² is +0.11, with z along the axis of Vzz; Pt2's d orbitals hold 9.07 electrons, and dxy + dx²−y² − (dxz + dyz)/2 − dz² is +0.10, with z along the axis of Vzz. These counts move charge from anions to cations, so they compare only between sites with like neighbours, and to about 0.03 electron. A positive imbalance makes Vzz more positive, but uneven p orbitals, which aren't counted, often outweigh it.", "The gradient at Pt1 and Pt2 is what is left of large parts that cancel.", "The gradient at Ni1 and Ni2 is less sure than the known error says. In our repeats of gradients over 0.3 × 10²¹ V/m² that passed our other checks, our DFT code's and VASP's sizes differed by over a quarter at 17 of 48 sites of Ni, against 4% of the sites of most other elements.", "At Fe, Ni1 and Ni2, a coarser mesh of k-points may change the gradient by up to a quarter, or by 0.04 × 10²¹ V/m² where it is small.", "We haven't compared a gradient at Pt1 and Pt2 with measurement, so the known error doesn't cover it."]}, "run_times": {"this_property": ["Our DFT code, r²SCAN single point with electric field gradients (12 atoms, 1,152 k-points, spin-polarised): 1.7 min on 16 vCPUs (Intel Xeon).", "Our DFT code, r²SCAN single point with electric field gradients on a coarser k-mesh as a check (12 atoms, 600 k-points, spin-polarised): 77 s on 16 vCPUs (Intel Xeon).", "Our DFT code, r²SCAN single point (12 atoms, 600 k-points, spin-polarised): 33 s on 16 vCPUs (AMD EPYC).", "Together these used 57 vCPU-minutes."]}}